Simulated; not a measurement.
{"formula": "Cu2Au5", "space_group": "C2/c", "property": "Mössbauer parameters", "of": {"nucleus": "197Au"}, "method": {"name": "r²SCAN", "program": "dft", "known_error": "Those of linear gold(I) were 11 to 38% too small, and those of square-planar gold(III) up to 1.9 mm/s off, most of all where the measured one is near zero."}, "notes": ["Spin–orbit coupling is left out, which can move the gradients at and beside Au. In our tests it moved some heavy elements' by next to nothing, and Bi's in Bi₂Se₃ by over half.", "Where the asymmetry is near 1, the signs and Vzz's axis say little."], "caution": "Some of these results are doubtful; see the notes after them.", "structure": {"cell": {"a": 12.762, "b": 4.788, "c": 7.34, "beta": 93.38}, "sites": [["Cu", "8f", 0.0733, 0.1846, 0.1047], ["Au", "4e", 0, 0.7074, 0.25], ["Au", "8f", 0.1295, 0.3154, 0.4566], ["Au", "8f", 0.2153, 0.173, 0.8221]], "relaxed_in": "r²SCAN", "starting_structure": "a calculated one from the Alexandria database"}, "values": {"sites": {"Au1": {"isomer_shift_mm_per_s": null, "quadrupole_splitting_mm_per_s": 0.8, "Vzz_1e21_V_per_m2": 6.87, "asymmetry": 0.78, "Vzz_axis": "along b"}, "Au2": {"isomer_shift_mm_per_s": null, "quadrupole_splitting_mm_per_s": 0.58, "Vzz_1e21_V_per_m2": 5.25, "asymmetry": 0.51, "Vzz_axis": "at 24° to its shortest bond (to Cu)"}, "Au3": {"isomer_shift_mm_per_s": null, "quadrupole_splitting_mm_per_s": 0.32, "Vzz_1e21_V_per_m2": 2.65, "asymmetry": 0.97}}}, "ground_state": {"method": "r²SCAN", "program": "dft", "energy_above_hull_meV_per_atom": 29, "magnetic_order": "none"}, "notes_on_the_results": {"notes": ["The parameters are for atoms at rest. Velocities are for the γ ray of 77.3 keV. The splitting has the sign of eQVzz, for the ground level's tabulated quadrupole moment Q of +547 mb (Stone, IAEA, INDC(NDS)-0833, 2021). A site's number counts its element's sites in the structure's order.", "At Au1 the isomer shift comes out as +0.60 mm/s.", "At Au1, a coarser mesh of k-points changes the quadrupole splitting by 0.05 mm/s.", "At Au2 the isomer shift comes out as +0.57 mm/s.", "At Au2, a coarser mesh of k-points changes the quadrupole splitting by 0.04 mm/s.", "At Au3 the isomer shift comes out as +0.19 mm/s.", "At Au3, a coarser mesh of k-points changes the quadrupole splitting by 0.04 mm/s.", "At Au3 the asymmetry is so near 1 that the quadrupole splitting and Vzz have no sign.", "By Löwdin's projections in the DFT code, Au1's d orbitals hold 9.77 electrons, and dxy + dx²−y² − (dxz + dyz)/2 − dz² is −0.01, with z along the axis of Vzz; Au2's d orbitals hold 9.78 electrons, and dxy + dx²−y² − (dxz + dyz)/2 − dz² is −0.01, with z along the axis of Vzz; Au3's d orbitals hold 9.77 electrons, and dxy + dx²−y² − (dxz + dyz)/2 − dz² is +0.01, with z along the axis of Vzz. These counts move charge from anions to cations, so they compare only between sites with like neighbours, and to about 0.03 electron. A positive imbalance makes Vzz more positive, but uneven p orbitals, which aren't counted, often outweigh it.", "The isomer shift is against a source in Pt, from the density at the nucleus by a straight line that is fitted to the measured shifts of 12 sites. It misses those by nearly a fifth of their range, so the shift isn't given as a value."]}, "run_times": {"this_property": ["r²SCAN single point with electric field gradients (14 atoms, 900 k-points): 2.5 min on 16 vCPUs (Intel Xeon).", "r²SCAN single point with electric field gradients on a coarser k-mesh as a check (14 atoms, 480 k-points): 2.2 min on 4 vCPUs (Intel Xeon).", "r²SCAN single point (14 atoms, 400 k-points): 42 s on 16 vCPUs (Intel Xeon).", "Together these used 59 vCPU-minutes."]}}